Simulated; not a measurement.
{"formula": "La3AmZr4O14", "space_group": "R-3m", "property": "electric field gradients and quadrupole couplings", "method": {"name": "r²SCAN", "program": "dft", "known_error": "In our tests on 74 crystals, none a known magnet or with a U, 83 quadrupole couplings lay typically 10% from the measured ones, but small ones can be far off, and in four salts with nearly degenerate d orbitals Fe's Mössbauer splittings were mostly 1.6 to 3 times too large."}, "notes": ["The gradients are for atoms at rest. Vzz is the tensor's principal value of largest size. A coupling is the size of eQVzz/h, for the isotope's tabulated quadrupole moment Q (Stone, IAEA, INDC(NDS)-0833, 2021). A site's number counts its element's sites in the structure's order.", "Spin–orbit coupling is left out, which can move the gradients at and beside Am. In our tests it moved some heavy elements' by next to nothing, and Bi's in Bi₂Se₃ by over half.", "The gradients are those of the magnetic state, whose order, uneven filling of the orbitals or slight distortion can give a site a gradient or an asymmetry that the structure's symmetry forbids. Where it makes a site's atoms differ, the largest is given. An NQR line leaves out the hyperfine field of that order, which would split it.", "The remaining notes are on the crystal's structure and ground state.", "Nearly all the compounds of Am from which the hull is built are copies of like elements' compounds, so a missing competing phase is likelier than usual.", "A partly filled 5f shell has several states in r²SCAN, and a calculation can end in one that is up to 0.1 eV per atom above the lowest, with another gap and another ranking of the magnetic orders. In our tests against measurement, r²SCAN bound trivalent americium too weakly, by about 0.8 eV for each Am atom, and tetravalent by 0.4. So it can make americium divalent where it really isn't.", "The ground state's moments on americium are the spins alone, without the orbital moments that spin–orbit coupling brings. In trivalent americium, the usual kind, the orbital moment cancels the spin, so americium may really have no moment.", "r²SCAN puts the filled 5f levels of americium too high and the empty ones too low, so the real gap may be much wider than r²SCAN's, as it was by 1.5 to 2 eV in our tests of three dioxides.", "With spin–orbit coupling a gap in r²SCAN is usually too narrow, so it needn't be nearer the real one than the gap without.", "r²SCAN can choose the wrong magnetic order, or give one to a crystal that really has none."], "caution": "Some of these results are doubtful; see the notes after them.", "structure": {"cell": {"a": 7.62, "c": 18.666}, "sites": [["La", "9d", 0.5, 0, 0.5], ["Am", "3a", 0, 0, 0], ["Zr", "3b", 0, 0, 0.5], ["Zr", "9e", 0.5, 0, 0], ["O", "6c", 0, 0, 0.1222], ["O", "18h", 0.1381, 0.8619, 0.444], ["O", "18h", 0.1389, 0.8611, 0.694]], "relaxed_in": "r²SCAN", "starting_structure": "a guess, made by putting other elements into another crystal's structure, with its cell estimated from like compounds, by learned potentials and a fit to DFT's volumes"}, "values": {"sites": {"La": {"Vzz_1e21_V_per_m2": -14.5, "asymmetry": 0.02, "Vzz_axis": "towards a neighbouring O", "isotope": "139La", "quadrupole_coupling_size_MHz": 72.0, "highest_NQR_line_MHz": 15.4}, "Am": {"Vzz_1e21_V_per_m2": null}, "Zr1": {"Vzz_1e21_V_per_m2": 11.8, "asymmetry": 0.0, "isotope": "91Zr", "quadrupole_coupling_size_MHz": 50.2, "highest_NQR_line_MHz": 15.1}, "Zr2": {"Vzz_1e21_V_per_m2": 12.1, "asymmetry": 0.03, "isotope": "91Zr", "quadrupole_coupling_size_MHz": 51.7, "highest_NQR_line_MHz": 15.5}, "O1": {"Vzz_1e21_V_per_m2": 1.15, "asymmetry": 0.0, "isotope": "17O", "quadrupole_coupling_size_MHz": 0.709, "highest_NQR_line_MHz": 0.213}, "O2": {"Vzz_1e21_V_per_m2": 2.07, "asymmetry": 0.83, "isotope": "17O", "quadrupole_coupling_size_MHz": 1.28, "highest_NQR_line_MHz": 0.348}, "O3": {"Vzz_1e21_V_per_m2": 2.36, "asymmetry": 0.89, "isotope": "17O", "quadrupole_coupling_size_MHz": 1.46, "highest_NQR_line_MHz": 0.393}}}, "ground_state": {"method": "r²SCAN", "program": "dft", "energy_above_hull_meV_per_atom": 1, "magnetic_order": "ferromagnetic", "kind_of_order_is_decided_in_this_method": false}, "notes_on_the_results": {"notes": ["In 10²¹ V/m², Vzz comes out as −45.6 (asymmetry 0.00) at Am. That isn't given as a value, since the f shell may be partly filled, and this calculation can't be relied on for which of its orbitals are filled.", "Among the atoms of La, Vzz lies along 3 different directions.", "Where the asymmetry is near 1, Vzz's sign and axis say little.", "The remaining notes are on the crystal's structure and ground state.", "The magnetic order is undecided, since the lowest states are too close to rank with confidence. The spins lie 7.6 Å or more apart and hardly couple, so they would be paramagnetic at all but the lowest temperatures."]}, "run_times": {"this_property": ["r²SCAN single point with electric field gradients (22 atoms, 128 k-points, spin-polarised): 43 s on 16 vCPUs (Intel Xeon)."]}}